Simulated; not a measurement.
{"formula": "YScO3", "space_group": "Ibca", "property": "point defect", "of": {"defect": "Zr on Sc's site", "site": ["Sc", "8c", 0.4626, 0, 0.25]}, "method": {"name": "HSE06 supercell at one k-point, with the atoms relaxed from where r²SCAN left them after a search in PBEsol, and corrected for its size, with r²SCAN's changes of energy in a larger supercell of 160 atoms", "program": "VASP 6.6.1, with our DFT code for the band gap and the permittivities, and pydefect 0.10.1 for the correction", "known_error": "Twenty donors' levels were 0.13 eV from measured ones on average, but the eight deeper than 0.1 eV were 0.3 off and the worst 1.2; those tests had no larger supercell and no relaxation in the hybrid."}, "notes": ["Only the nearest neighbours are listed, so longer bonds may be left out. An element's sites are numbered in the order in which the structure lists them.", "The remaining notes are on the crystal's structure and ground state.", "The gap in r²SCAN is typically 20 to 30% too narrow, by our tests."], "caution": "The crystal's structure or ground state is in some doubt; see the notes after the results.", "structure": {"cell": {"a": 10.187, "b": 10.213, "c": 10.293}, "sites": [["Y", "8d", 0.25, 0.0322, 0], ["Y", "8e", 0, 0.25, 0.0361], ["Sc", "8b", 0.25, 0.25, 0.25], ["Sc", "8c", 0.4626, 0, 0.25], ["O", "16f", 0.1098, 0.1505, 0.8744], ["O", "16f", 0.1163, 0.1082, 0.1616], ["O", "16f", 0.1577, 0.1224, 0.6182]], "relaxed_in": "r²SCAN", "starting_structure": "an ordered model of a disordered alloy, made by putting other elements into a structure from the Materials Project or the Crystallography Open Database and relaxing it with the learned potential PET-OMat"}, "values": {"host_band_gap_eV": 5.64, "stable_charges": [1, 0, -1, -2, -3], "transition_levels": [{"charges": "+1/0", "above_valence_band_eV": 4.93, "below_conduction_band_eV": 0.7}, {"charges": "0/-1", "above_valence_band_eV": 5.14, "below_conduction_band_eV": 0.49}, {"charges": "-1/-2", "above_valence_band_eV": 5.49, "below_conduction_band_eV": 0.15}, {"charges": "-2/-3", "above_valence_band_eV": 5.56, "below_conduction_band_eV": 0.08}], "capture_of_a_carrier": {"charge_before": 0, "captures": "hole", "zero_phonon_line_eV": 4.93, "relaxation_energy_eV": 1.34, "mean_phonon_energy_meV": 56, "huang_rhys_factor": 24.1, "classical_barrier_to_nonradiative_capture_eV": 2.42, "emission_peak_if_radiative_eV": 3.6, "emission_width_at_300_K_eV": 0.72}}, "ground_state": {"method": "r²SCAN", "program": "our DFT code", "energy_above_hull_meV_per_atom": 38, "magnetic_order": "none"}, "notes_on_the_results": {"notes": ["Charges from +1 to −3 were calculated, in a supercell of 80 atoms whose images lie 10.2 Å apart. There, at one mean-value k-point, away from Γ, VASP relaxed 39 defect structures with PBEsol, and then, with r²SCAN, the best at each charge that the defect held. A relaxation stops, often at its first step in the second functional, once it is predicted to gain under 4 meV more in the first or 8 meV in the second, and that gain is counted. One that runs out of steps may have up to 50 meV left. The size correction (after Kumagai and Oba) uses a static permittivity of 14.6 to 17.7 by axis. Each of two sites of Sc had its own search through the charges. The numbers here are for the site Sc2, on which the defect costs least in r²SCAN, to within 0.05 eV, at a charge of 0.", "VASP then relaxed the perfect cell and six of the defect's structures in HSE06, on the same lattice. The perfect cell's atoms moved by up to 0.01 Å, which gained 0.01 eV, and the defect's structures were given the same moves beforehand. The valence-band top is the perfect cell's highest level, moved by r²SCAN's step from its k-point to the true top. The gap of 5.64 eV is HSE06's by our DFT code on r²SCAN's structure, plus the 0.02 eV by which relaxing widened it at the cell's k-point.", "With r²SCAN, VASP also relaxed the states that are stable or nearly so in a larger supercell, of 160 atoms whose images lie 14.4 Å apart, and corrected them likewise. That changed their energies by +0.01 eV at +1, −0.02 eV at 0, +0.01 eV at −1, +0.05 eV at −2 and +0.10 eV at −3. HSE06 wasn't run in that cell, and its energies at those charges are given the same changes.", "As the Fermi level rises through the gap, the defect's charge goes from +1 to 0, then −1, then −2, then −3. (+1/0) lies 4.93 eV above the valence-band top and 0.70 eV below the conduction-band bottom. (0/−1) lies 5.14 eV above the valence-band top and 0.49 eV below the conduction-band bottom. (−1/−2) lies 5.49 eV above the valence-band top and 0.15 eV below the conduction-band bottom. (−2/−3) lies 5.56 eV above the valence-band top and 0.08 eV below the conduction-band bottom.", "Counting from the valence-band top, the study from r²SCAN's energies, in HSE06's gap of 5.62 eV on r²SCAN's structure, has (+1/0) at 4.71 eV; (0/−1) unsettled at 5.18 eV; (−1/−2) at 5.33 eV; (−2/−3) at 5.51 eV. That study's energy at a charge of 0 isn't plain r²SCAN's, whose self-interaction tends to spread a carrier. The trapped electron's energy is taken from its orbital, as calculated in the same structure without that carrier. Not all of that study's levels are settled.", "At a charge of +1, it has 6 O at 2.08 to 2.18 Å, where Sc had 6 O at 2.12 to 2.21 Å. At a charge of 0, with one unpaired electron and 56% of the atoms' spin on one Zr and one Y, it has 6 O at 2.08 to 2.23 Å, where Sc had 6 O at 2.12 to 2.21 Å. At a charge of −1, it has 6 O at 2.07 to 2.38 Å, where Sc had 6 O at 2.12 to 2.21 Å. At a charge of −2, with one unpaired electron and 51% of the atoms' spin on one Zr and one Sc, it has 5 O at 2.07 to 2.32 Å, where Sc had 6 O at 2.12 to 2.21 Å (of which 1 O is now 2.57 Å away), and lies 0.3 Å off the site. At a charge of −3, it has 5 O at 2.05 to 2.35 Å, where Sc had 6 O at 2.12 to 2.21 Å (of which 1 O is now 2.88 Å away), and lies 0.5 Å off the site.", "The defect's own relaxation in HSE06 gained 0.01 eV at +1, 0.02 eV at 0, 0.02 eV at −1, 0.02 eV at −2 and 0.02 eV at −3. With self-interaction taken out, the study in r²SCAN traps an electron 0.90 eV from the conduction-band bottom, at a charge of 0. Methods can differ by half an eV or more on such a carrier, even on one structure.", "At a charge of 0 the defect can capture a hole from the valence-band top, which frees 4.93 eV. The atoms then move, by 2.6 amu^½ Å in mass-weighted distance, and give 1.34 eV to phonons, so the emission peaks at 3.60 eV. Of that relaxation, 0.36 eV is the correction for the cell's size, mostly for the ions' polarisation beyond it. The motion and its forces are only those within the cell. By the forces that set off that motion, the phonons' mean energy is 56 meV, and so the Huang–Rhys factor is 24. That makes the band 0.64 eV wide at half its height in the cold, and 0.72 eV at 300 K. The two states' parabolas cross 2.4 eV up, which is the classical barrier to capture without light. Any error in HSE06's gap passes into these energies. Stiff modes rule the phonons' mean energy, so the Huang–Rhys factor is a lower bound. In our one test, HSE06 put the emission of C in GaN 0.6 eV too low.", "Where Zr has a partly filled d or f shell, its levels are less sure, since its starting structures and spins come from semilocal functionals, and a hybrid too can misplace such a shell. That near the conduction-band bottom, and at so high a charge, (−1/−2) and (−2/−3) may not lie in the gap at all, given the error of the correction for the cell's size.", "The levels on the other site are only for information, and are from r²SCAN's energies in the first supercell, counted from HSE06's valence-band top. On Sc1 it costs 0.16 eV more in mid-gap, and has (+1/0) at 4.81 eV; (0/−1) at 5.09 eV.", "The charges 0 and −2 are stable by 0.10 eV at most, which is within this method's error, so they may not all be stable. In the study in r²SCAN, the last electron at a charge of −1, −2 and −3 is bound hardly more deeply, if at all, than one that traps itself in the perfect crystal, which gains 0.47 eV with its self-interaction avoided. So it may belong or pass to the host, and those charges may not be stable. HSE06 often makes so wide a gap too narrow, by a few tenths of an eV or, in the widest, by over 2 eV, so levels may lie further from one edge or both than is given, and one just inside the true gap may be missed.", "The remaining notes are on the crystal's structure and ground state.", "Another structure of this formula, one from the Materials Project in space group Pnma, lies 23 meV per atom below the crystal."]}, "run_times": {"this_property": ["Our DFT code, r²SCAN single point (40 atoms, 3×3×3 k-mesh): 17 s on 4 vCPUs (AMD EPYC).", "Our DFT code, HSE06 single point with band energies (40 atoms, 16 k-points, bands at 5 k-points): 5.4 min on 16 vCPUs (Intel Xeon).", "Our DFT code, r²SCAN single point with band energies (40 atoms, 32 k-points, bands at 4 k-points): 28 s on 4 vCPUs (Intel Xeon 6975P-C).", "Our DFT code, r²SCAN DFPT Γ-point phonons, permittivity and Born charges with their ground state (40 atoms, 3×3×3 k-mesh, further k-points of its own for the field's response): 7 s on one H100 GPU.", "pydefect, finite-size charge corrections, 58 runs: 1 to 5 s each on 4 vCPUs (AMD EPYC), summing to 2.6 min.", "Its runs, timed or not, include those on the perfect crystal, and the semilocal search for the defect's structures."]}}